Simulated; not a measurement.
{"material": "GaN/Al₀.₃₇₅Ga₀.₆₂₅N on AlN(0001)", "family": "junctions of wurtzite nitrides and oxides", "design": {"substrate": "AlN", "face": "0001", "first": "GaN", "second": "Al0.375Ga0.625N"}, "junction": "GaN/Al₀.₃₇₅Ga₀.₆₂₅N on AlN(0001)", "substrate": "AlN", "face": "0001", "method": "VASP. Each layer is strained to the substrate's lattice and relaxed in r²SCAN+rVV10. Its band edges are HSE06's, plus the shift that spin–orbit coupling gives the valence edge in r²SCAN. A superlattice of the two, relaxed in r²SCAN, lines them up. An alloy's conduction edge is the centre of its lowest unfolded valley.", "check_against_measurements": {"summary": "Against ten measured wurtzite junctions, all with GaN or ZnO as one side, changes in the barrier for holes were worse than predicting none. That comes from ScAlN on GaN, which missed a second-hand value (Jin et al., 2020, as quoted by Lonergan et al., 2026) by 0.79 eV. Our DFT code gives the same barrier within 0.01, and the cause is unchecked. Scandium was left out of these rules after that was seen. The other nine missed by 0.07 on average, where their measured barriers average only 0.11 and none is over 0.25, so they miss the bar too. Of four barriers for electrons, two came out at about half the measured value, and one at over twice it. Larger barriers are unchecked, and the gaps weren't scored.", "properties": {"barrier for electrons": {"bar": "missed, with only four measured junctions against the six needed, which were 0.18 eV off on barriers that average 0.33", "least_change_taken_as_resolved": "0.35 eV"}, "barrier for holes": {"bar": "missed, with an error in a change of 0.25 eV, or 0.09 without one junction with scandium, where predicting no change has 0.17 and the bar is half of that", "least_change_taken_as_resolved": "0.35 eV"}}, "failed": {"barrier for holes, counting one junction with scandium, which was then left out of the family": "an error in a change of 0.25 eV, against a bar of 0.09 and 0.17 for predicting no change"}}, "limits": "The atoms are at rest and the interfaces abrupt. Each layer is taken as coherent and uniform, whether or not it could be grown so. This method's gaps are mostly too small, by up to about 0.3 eV in cubic III–V compounds, 0.5 in cubic II–VI ones and 0.9 in ZnO, so it can close a narrow gap that is really open. On this polar face the layers' polarisation gives them fields. The barriers are the steps at the interfaces, without those. An alloy's small cell can split its top valence bands without any strain, which lifts its valence edge. The small cell also mixes the valleys, so the conduction edge can lie 0.3 eV above the cell's lowest level, and is then uncertain by about 0.1. The line-up is the mean over two cuts of the alloy's cell, of which the first is shown.", "definition": "A barrier is the step in energy that a carrier meets in passing from the first layer into the second, as the mean of the superlattice's two interfaces. For electrons it is the second layer's conduction edge less the first's, and for holes the first layer's valence edge less the second's.", "barriers_eV": {"HSE06": {"electrons": 0.452, "holes": 0.356}, "HSE06 with spin–orbit coupling": {"electrons": 0.452, "holes": 0.356}}, "alignment_as_calculated": "of type I, with both carriers in the first layer", "fields_along_0001_in_the_superlattices_layers_MV_per_cm": [-1.4, 1.9], "first_layer": {"material": "GaN", "cell": "four atoms", "unstrained_a_by_Vegards_law_A": 3.182, "mean_strain_in_plane_percent": -2.51, "strain_along_growth_axis_percent": 1.23, "mean_tensile_stress_in_plane_GPa": -12.4, "mean_bond_lengths_A": {"Ga–N": 1.922}, "band_gap_eV": {"HSE06": 3.326, "HSE06 with spin–orbit coupling": 3.325}, "HSE06_valleys_above_conduction_edge_eV": {"Γ": [0.0], "U": [1.97, 1.97, 1.97], "K": [2.61], "M": [3.36, 3.36, 3.36]}, "r2SCAN_splitting_of_top_two_valence_bands_eV": 0.005, "structure_before_relaxing": {"cell_A": [[3.102, 0.0, 0.0], [-1.551, 2.686, 0.0], [0.0, 0.0, 5.261]], "symbols": ["Ga", "N", "Ga", "N"], "positions_A": [[-0.0, 1.791, 1.315], [-0.0, 1.791, 3.288], [1.551, 0.895, 3.946], [1.551, 0.895, 0.658]]}, "structure_after_relaxing": {"cell_A": [[3.102, 0.0, 0.0], [-1.551, 2.686, 0.0], [0.0, 0.0, 5.245]], "symbols": ["Ga", "N", "Ga", "N"], "positions_A": [[0.0, 1.791, 1.324], [-0.0, 1.791, 3.265], [1.551, 0.895, 3.947], [1.551, 0.895, 0.643]]}}, "second_layer": {"material": "Al0.375Ga0.625N", "cell": "one special quasirandom structure of 32 atoms", "unstrained_a_by_Vegards_law_A": 3.152, "mean_strain_in_plane_percent": -1.59, "strain_along_growth_axis_percent": 0.94, "mean_tensile_stress_in_plane_GPa": -7.6, "mean_bond_lengths_A": {"Al–N": 1.88, "Ga–N": 1.929}, "band_gap_eV": {"HSE06": 4.134, "HSE06 with spin–orbit coupling": 4.133}, "HSE06_valleys_above_conduction_edge_eV": {"Γ": [0.0], "U": [1.5, 1.5, 1.51], "K": [1.95], "M": [2.58, 2.58, 2.59]}, "r2SCAN_splitting_of_top_two_valence_bands_by_strain_and_the_cells_low_symmetry_eV": 0.017, "structure_before_relaxing": {"cell_A": [[6.204, 0.0, 0.0], [-3.102, 5.373, 0.0], [0.0, 0.0, 10.302]], "symbols": ["Al", "N", "Ga", "N", "Ga", "N", "Al", "N", "Ga", "N", "Al", "N", "Ga", "N", "Ga", "N", "Ga", "N", "Ga", "N", "Ga", "N", "Al", "N", "Ga", "N", "Ga", "N", "Al", "N", "Al", "N"], "positions_A": [[-0.0, 1.791, 1.288], [-0.0, 1.791, 3.219], [1.551, 0.895, 3.863], [1.551, 0.895, 0.644], [-0.0, 1.791, 6.439], [-0.0, 1.791, 8.371], [1.551, 0.895, 9.015], [1.551, 0.895, 5.795], [-1.551, 4.477, 1.288], [-1.551, 4.477, 3.219], [-0.0, 3.582, 3.863], [-0.0, 3.582, 0.644], [-1.551, 4.477, 6.439], [-1.551, 4.477, 8.371], [-0.0, 3.582, 9.015], [-0.0, 3.582, 5.795], [3.102, 1.791, 1.288], [3.102, 1.791, 3.219], [4.653, 0.895, 3.863], [4.653, 0.895, 0.644], [3.102, 1.791, 6.439], [3.102, 1.791, 8.371], [4.653, 0.895, 9.015], [4.653, 0.895, 5.795], [1.551, 4.477, 1.288], [1.551, 4.477, 3.219], [3.102, 3.582, 3.863], [3.102, 3.582, 0.644], [1.551, 4.477, 6.439], [1.551, 4.477, 8.371], [3.102, 3.582, 9.015], [3.102, 3.582, 5.795]]}, "structure_after_relaxing": {"cell_A": [[6.204, 0.0, 0.0], [-3.102, 5.373, 0.0], [0.0, 0.0, 10.3]], "symbols": ["Al", "N", "Ga", "N", "Ga", "N", "Al", "N", "Ga", "N", "Al", "N", "Ga", "N", "Ga", "N", "Ga", "N", "Ga", "N", "Ga", "N", "Al", "N", "Ga", "N", "Ga", "N", "Al", "N", "Al", "N"], "positions_A": [[-0.002, 1.787, 1.276], [-0.003, 1.83, 3.174], [1.545, 0.9, 3.856], [1.513, 0.913, 0.612], [-0.001, 1.796, 6.455], [0.001, 1.753, 8.398], [1.548, 0.896, 9.023], [1.553, 0.899, 5.792], [-1.556, 4.478, 1.284], [-1.52, 4.456, 3.233], [0.002, 3.575, 3.859], [0.002, 3.544, 0.656], [-1.544, 4.475, 6.453], [-1.58, 4.498, 8.402], [0.006, 3.583, 9.019], [0.035, 3.598, 5.761], [3.104, 1.792, 1.258], [3.105, 1.794, 3.199], [4.658, 0.897, 3.867], [4.69, 0.911, 0.602], [3.104, 1.788, 6.479], [3.101, 1.787, 8.437], [4.657, 0.889, 9.01], [4.652, 0.859, 5.815], [1.554, 4.48, 1.285], [1.519, 4.459, 3.228], [3.099, 3.582, 3.881], [3.099, 3.588, 0.578], [1.545, 4.476, 6.447], [1.58, 4.498, 8.344], [3.096, 3.587, 8.996], [3.069, 3.597, 5.827]]}}, "superlattice_before_relaxing": {"cell_A": [[6.204, 0.0, 0.0], [-3.102, 5.373, 0.0], [0.0, 0.0, 31.185]], "symbols": ["Ga", "N", "Ga", "N", "Ga", "N", "Ga", "N", "Ga", "N", "Ga", "N", "Ga", "N", "Ga", "N", "Ga", "N", "Ga", "N", "Ga", "N", "Ga", "N", "Ga", "N", "Ga", "N", "Ga", "N", "Ga", "N", "Ga", "N", "Ga", "N", "Ga", "N", "Ga", "N", "Ga", "N", "Ga", "N", "Ga", "N", "Ga", "N", "Al", "N", "Ga", "N", "Ga", "N", "Al", "N", "Ga", "N", "Al", "N", "Ga", "N", "Ga", "N", "Ga", "N", "Ga", "N", "Ga", "N", "Al", "N", "Ga", "N", "Ga", "N", "Al", "N", "Al", "N", "Al", "N", "Ga", "N", "Ga", "N", "Al", "N", "Ga", "N", "Ga", "N", "Ga", "N", "Ga", "N"], "positions_A": [[0.0, 1.791, 1.324], [-0.0, 1.791, 3.265], [1.551, 0.895, 3.947], [1.551, 0.895, 0.643], [0.0, 1.791, 6.569], [-0.0, 1.791, 8.51], [1.551, 0.895, 9.191], [1.551, 0.895, 5.887], [0.0, 1.791, 11.814], [-0.0, 1.791, 13.754], [1.551, 0.895, 14.436], [1.551, 0.895, 11.132], [-1.551, 4.477, 1.324], [-1.551, 4.477, 3.265], [-0.0, 3.582, 3.947], [-0.0, 3.582, 0.643], [-1.551, 4.477, 6.569], [-1.551, 4.477, 8.51], [-0.0, 3.582, 9.191], [-0.0, 3.582, 5.887], [-1.551, 4.477, 11.814], [-1.551, 4.477, 13.754], [-0.0, 3.582, 14.436], [-0.0, 3.582, 11.132], [3.102, 1.791, 1.324], [3.102, 1.791, 3.265], [4.653, 0.895, 3.947], [4.653, 0.895, 0.643], [3.102, 1.791, 6.569], [3.102, 1.791, 8.51], [4.653, 0.895, 9.191], [4.653, 0.895, 5.887], [3.102, 1.791, 11.814], [3.102, 1.791, 13.754], [4.653, 0.895, 14.436], [4.653, 0.895, 11.132], [1.551, 4.477, 1.324], [1.551, 4.477, 3.265], [3.102, 3.582, 3.947], [3.102, 3.582, 0.643], [1.551, 4.477, 6.569], [1.551, 4.477, 8.51], [3.102, 3.582, 9.191], [3.102, 3.582, 5.887], [1.551, 4.477, 11.814], [1.551, 4.477, 13.754], [3.102, 3.582, 14.436], [3.102, 3.582, 11.132], [-0.002, 1.787, 17.01], [-0.003, 1.83, 18.908], [1.545, 0.9, 19.59], [1.513, 0.913, 16.347], [-0.001, 1.796, 22.189], [0.001, 1.753, 24.132], [1.548, 0.896, 24.757], [1.553, 0.899, 21.527], [-1.556, 4.478, 17.018], [-1.52, 4.456, 18.968], [0.002, 3.575, 19.593], [0.002, 3.544, 16.39], [-1.544, 4.475, 22.187], [-1.58, 4.498, 24.137], [0.006, 3.583, 24.753], [0.035, 3.598, 21.496], [3.104, 1.792, 16.992], [3.105, 1.794, 18.933], [4.658, 0.897, 19.601], [4.69, 0.911, 16.336], [3.104, 1.788, 22.213], [3.101, 1.787, 24.171], [4.657, 0.889, 24.744], [4.652, 0.859, 21.549], [1.554, 4.48, 17.02], [1.519, 4.459, 18.962], [3.099, 3.582, 19.616], [3.099, 3.588, 16.313], [1.545, 4.476, 22.181], [1.58, 4.498, 24.078], [3.096, 3.587, 24.731], [3.069, 3.597, 21.561], [-0.002, 1.787, 27.31], [-0.003, 1.83, 29.208], [1.545, 0.9, 29.89], [1.513, 0.913, 26.647], [-1.556, 4.478, 27.319], [-1.52, 4.456, 29.268], [0.002, 3.575, 29.894], [0.002, 3.544, 26.69], [3.104, 1.792, 27.293], [3.105, 1.794, 29.233], [4.658, 0.897, 29.902], [4.69, 0.911, 26.636], [1.554, 4.48, 27.32], [1.519, 4.459, 29.262], [3.099, 3.582, 29.916], [3.099, 3.588, 26.613]]}, "superlattice_after_relaxing": {"cell_A": [[6.204, 0.0, 0.0], [-3.102, 5.373, 0.0], [0.0, 0.0, 31.185]], "symbols": ["Ga", "N", "Ga", "N", "Ga", "N", "Ga", "N", "Ga", "N", "Ga", "N", "Ga", "N", "Ga", "N", "Ga", "N", "Ga", "N", "Ga", "N", "Ga", "N", "Ga", "N", "Ga", "N", "Ga", "N", "Ga", "N", "Ga", "N", "Ga", "N", "Ga", "N", "Ga", "N", "Ga", "N", "Ga", "N", "Ga", "N", "Ga", "N", "Al", "N", "Ga", "N", "Ga", "N", "Al", "N", "Ga", "N", "Al", "N", "Ga", "N", "Ga", "N", "Ga", "N", "Ga", "N", "Ga", "N", "Al", "N", "Ga", "N", "Ga", "N", "Al", "N", "Al", "N", "Al", "N", "Ga", "N", "Ga", "N", "Al", "N", "Ga", "N", "Ga", "N", "Ga", "N", "Ga", "N"], "positions_A": [[-0.0, 1.8, 1.323], [-0.0, 1.794, 3.265], [1.55, 0.894, 3.941], [1.549, 0.898, 0.654], [-0.0, 1.79, 6.562], [-0.0, 1.791, 8.504], [1.551, 0.895, 9.18], [1.55, 0.895, 5.884], [0.0, 1.79, 11.798], [0.001, 1.789, 13.737], [1.547, 0.896, 14.428], [1.552, 0.895, 11.122], [-1.542, 4.474, 1.316], [-1.548, 4.476, 3.26], [-0.0, 3.583, 3.947], [-0.001, 3.578, 0.591], [-1.552, 4.477, 6.562], [-1.552, 4.477, 8.505], [-0.0, 3.582, 9.181], [-0.0, 3.582, 5.888], [-1.55, 4.478, 11.802], [-1.549, 4.479, 13.745], [-0.0, 3.578, 14.42], [-0.0, 3.582, 11.123], [3.101, 1.79, 1.331], [3.102, 1.79, 3.27], [4.653, 0.894, 3.941], [4.654, 0.898, 0.655], [3.102, 1.791, 6.559], [3.102, 1.791, 8.502], [4.652, 0.895, 9.181], [4.653, 0.895, 5.884], [3.102, 1.789, 11.805], [3.102, 1.787, 13.75], [4.658, 0.896, 14.426], [4.652, 0.895, 11.123], [1.541, 4.473, 1.316], [1.547, 4.476, 3.26], [3.102, 3.584, 3.938], [3.102, 3.581, 0.663], [1.552, 4.477, 6.562], [1.551, 4.477, 8.505], [3.102, 3.581, 9.184], [3.102, 3.583, 5.881], [1.55, 4.478, 11.802], [1.549, 4.478, 13.745], [3.102, 3.583, 14.415], [3.102, 3.581, 11.128], [-0.001, 1.794, 17.022], [-0.002, 1.833, 18.916], [1.544, 0.899, 19.602], [1.514, 0.912, 16.378], [-0.001, 1.795, 22.2], [0.001, 1.754, 24.137], [1.548, 0.897, 24.761], [1.552, 0.898, 21.534], [-1.546, 4.473, 17.03], [-1.517, 4.454, 18.976], [0.003, 3.575, 19.609], [-0.0, 3.54, 16.365], [-1.544, 4.475, 22.198], [-1.58, 4.499, 24.142], [0.007, 3.584, 24.761], [0.036, 3.598, 21.505], [3.104, 1.789, 17.017], [3.105, 1.793, 18.95], [4.66, 0.896, 19.612], [4.691, 0.913, 16.374], [3.104, 1.789, 22.218], [3.102, 1.788, 24.172], [4.657, 0.889, 24.75], [4.653, 0.858, 21.555], [1.547, 4.475, 17.025], [1.516, 4.457, 18.966], [3.099, 3.584, 19.624], [3.103, 3.584, 16.352], [1.546, 4.476, 22.19], [1.581, 4.498, 24.082], [3.096, 3.587, 24.737], [3.069, 3.598, 21.566], [-0.001, 1.787, 27.31], [-0.001, 1.829, 29.201], [1.543, 0.901, 29.898], [1.514, 0.915, 26.644], [-1.556, 4.481, 27.32], [-1.52, 4.46, 29.262], [-0.001, 3.574, 29.886], [0.002, 3.546, 26.693], [3.103, 1.793, 27.295], [3.102, 1.793, 29.231], [4.66, 0.902, 29.901], [4.69, 0.911, 26.637], [1.555, 4.482, 27.327], [1.519, 4.461, 29.266], [3.102, 3.583, 29.913], [3.098, 3.589, 26.615]]}, "run_times": ["r²SCAN+rVV10 relaxation of a strained layer in VASP, 2 runs (4 to 32 atoms): 96 to 836 s each on 16 vCPUs (AMD EPYC).", "r²SCAN and HSE06 levels of a strained layer in VASP, 2 runs (4 to 32 atoms): 417 to 1,508 s each on 16 vCPUs (AMD EPYC).", "r²SCAN levels of a strained layer, without and with spin–orbit coupling, in VASP, 2 runs (4 to 32 atoms): 74 to 513 s each on 16 vCPUs (AMD EPYC).", "r²SCAN relaxation of the superlattice in VASP, 2 runs (96 atoms): 948 to 2,452 s each on 60 vCPUs (Intel Xeon)."]}